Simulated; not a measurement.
{"formula": "SrFeSi", "space_group": "P4/nmm", "property": "magnetic ground state among collinear orders", "method": {"name": "r²SCAN+rVV10", "program": "dft", "known_error": "On metals of V to Ni other than oxides and halides in our tests, it told rightly whether a magnet has a net moment or is an antiferromagnet in 82 of 96, made strong magnets' net moments 14% too large on average, and gave moments to 13 of 22 that have no magnetic order. Its competing phases and elements may have used any of our builds. Put on one zero, their energies agreed within 0.13 meV per atom in nine of ten, but about one magnetic run in fifty ended in another state."}, "notes": ["The moments are spins alone, and a site's is that within a sphere whose radius is about 0.4 of its atom's shortest bond.", "r²SCAN puts the magnetic metals Cr, Fe and Co too low in energy beside many of their compounds, so one that has been made can seem unstable, most of all where that element is among its competing phases.", "Plain r²SCAN's moments in the antiferromagnetic metals that we tested were about right where the measured ones are large, but 1 to 2 μB too high where those are about 2 μB or less. Plain r²SCAN also gives moments, small or large, to many metals that have no magnetic order."], "caution": "Some of these results are doubtful; see the notes after them.", "structure": {"origin_choice": 2, "cell": {"a": 3.978, "c": 9.107}, "sites": [["Sr", "2c", 0.25, 0.25, 0.3034], ["Fe", "2a", 0.75, 0.25, 0], ["Si", "2c", 0.25, 0.25, 0.8592]], "relaxed_in": "r²SCAN+rVV10", "starting_structure": "a calculated one from the Alexandria database"}, "values": {"magnetic_order": "antiferromagnetic", "kind_of_order_is_decided_in_this_method": true, "net_moment_μB_per_formula_unit": 0.0, "site_moments_μB": {"Fe": [2.44, -2.44]}, "list_of_orders": [{"order": "spins opposed in half of the Fe–Fe pairs at 2.75 Å and all at 9.19 Å", "energy_meV_per_magnetic_atom": -1.3}, {"order": "spins opposed in half of the Fe–Fe pairs at 2.75 Å and none at 9.19 Å", "energy_meV_per_magnetic_atom": -0.7}, {"order": "parallel spins", "energy_meV_per_magnetic_atom": 0}, {"order": "spins opposed in none of the Fe–Fe pairs at 2.75 Å and all at 9.19 Å", "energy_meV_per_magnetic_atom": 7.9}, {"order": "the ground state's order (spins opposed in 3/4 of the Fe–Fe pairs at 2.75 Å and all at 9.19 Å)", "energy_meV_per_magnetic_atom": 21}, {"order": "spins opposed in all of the Fe–Fe pairs at 2.75 Å and none at 9.19 Å", "energy_meV_per_magnetic_atom": 54}]}, "ground_state": {"method": "r²SCAN+rVV10", "program": "dft", "energy_above_hull_meV_per_atom": 130}, "notes_on_the_results": {"notes": ["By their coarse meshes of k-points, the list's energies can be several meV off.", "Spins are opposed in 3/4 of the Fe–Fe pairs at 2.81 Å and in half at 3.98 Å.", "This is the lowest state found from 17 collinear starts. The list's distances and energies, per Fe, are from rougher runs with fewer k-points, on the structure relaxed from parallel spins. With the two compared states relaxed and with the full k-points, this state lies 44 meV per Fe below parallel spins. The order that is lowest in the list ends 7.7 meV per Fe above this one. The list leaves out further states, from +39 up.", "In its magnetic order, a distortion strains the crystal by up to 1.9% and shifts atoms by up to 0.09 Å, which is averaged out in the structure that is given."]}}